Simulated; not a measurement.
{"material": "amorphous Si₅₇Y₂₇Al₁₆ oxide", "nominal_atomic_percent": {"Al": 5.75, "O": 64.09, "Si": 20.47, "Y": 9.69}, "how_its_cells_were_made": "The learned potential PET-MAD-S 1.6 cooled 6 melts of about 103 atoms (starting temperature 4000 to 4200 K) at 87 to 91 K/ps, with its pressure corrected to DFT's, to 45% of their starting temperature, and then to 300 K in a few ps. VASP, in r²SCAN+rVV10 without spin, then relaxed each glass's atoms and volume at 0 K. Springs kept the hot anions from pairing. So fast a quench leaves more disorder than a real glass has, and the composition may really crystallise or unmix.", "cell": "Number 5 of 6. One cell's values scatter about the glass's.", "atoms_in_the_cell": {"Al": 6, "O": 66, "Si": 21, "Y": 10}, "structure": {"method": "A learned potential's quench, last relaxed in r²SCAN+rVV10 by our DFT code.", "cubic_cell_side_angstrom": 10.935, "positions_angstrom": {"Al": [[8.15, 5.59, 0.91], [4.91, 9.0, 9.91], [8.87, 9.52, 5.55], [1.62, 6.57, 4.29], [4.74, 8.76, 3.97], [6.07, 8.96, 1.75]], "O": [[1.71, 6.58, 9.32], [3.48, 7.54, 7.17], [1.09, 8.89, 8.27], [2.08, 2.96, 3.54], [0.46, 8.19, 10.89], [9.97, 10.65, 1.08], [0.52, 4.3, 10.45], [3.86, 2.92, 1.48], [2.18, 9.82, 6.17], [6.43, 5.54, 0.85], [1.55, 1.42, 5.89], [9.6, 0.46, 8.43], [1.17, 7.39, 5.92], [2.95, 2.73, 9.85], [3.66, 1.03, 7.98], [8.49, 7.92, 4.94], [1.97, 10.74, 3.77], [5.91, 7.7, 3.13], [5.21, 8.99, 5.65], [1.15, 10.92, 10.56], [2.1, 5.99, 2.67], [8.57, 1.35, 2.5], [2.27, 9.52, 1.59], [2.59, 5.27, 5.08], [8.56, 5.5, 2.71], [8.83, 4.32, 0.03], [5.72, 1.88, 3.41], [2.66, 3.5, 7.34], [5.38, 9.07, 8.22], [8.05, 2.72, 4.55], [10.39, 9.18, 6.34], [0.98, 1.45, 1.76], [6.19, 2.24, 6.08], [8.95, 0.04, 4.63], [3.03, 8.26, 3.87], [6.94, 0.56, 8.73], [5.83, 4.35, 4.29], [10.82, 5.71, 4.27], [5.42, 1.98, 10.43], [6.59, 4.4, 8.17], [8.55, 7.25, 0.18], [3.22, 9.27, 10.1], [10.58, 2.09, 4.0], [0.99, 1.78, 8.45], [7.75, 0.9, 0.2], [10.2, 2.01, 10.88], [10.09, 7.3, 8.82], [3.46, 0.63, 0.56], [7.77, 9.64, 1.81], [7.66, 6.79, 8.67], [5.77, 10.26, 10.78], [10.6, 6.32, 1.61], [5.42, 7.92, 0.36], [0.54, 8.43, 3.3], [10.81, 3.89, 2.29], [8.39, 9.28, 9.4], [0.33, 5.05, 6.99], [9.59, 3.11, 8.79], [8.32, 5.24, 5.95], [10.0, 2.29, 6.53], [5.19, 6.26, 9.43], [3.95, 0.52, 5.09], [4.95, 9.98, 2.69], [7.79, 10.06, 6.87], [3.83, 5.71, 0.77], [5.91, 6.72, 6.87]], "Si": [[10.07, 3.55, 10.32], [1.01, 8.86, 6.65], [10.38, 1.85, 8.02], [2.59, 2.21, 8.31], [6.35, 2.81, 4.53], [2.52, 10.27, 0.17], [8.25, 10.52, 8.33], [4.93, 8.07, 6.98], [6.41, 0.72, 10.29], [0.68, 2.6, 2.84], [2.38, 0.24, 5.35], [3.91, 2.18, 0.07], [5.19, 6.25, 0.16], [1.93, 9.22, 3.14], [0.67, 7.8, 9.35], [8.4, 0.17, 1.45], [6.33, 5.93, 8.28], [8.66, 7.67, 9.54], [10.21, 5.32, 2.81], [9.04, 1.51, 4.05], [0.13, 0.83, 0.52]], "Y": [[9.94, 6.58, 6.35], [2.4, 5.7, 7.36], [3.91, 1.02, 2.86], [3.67, 4.61, 3.06], [10.02, 8.39, 1.62], [5.31, 0.33, 6.83], [8.04, 3.41, 6.95], [1.58, 5.87, 0.49], [7.14, 6.26, 4.46], [1.02, 3.46, 5.68]]}}, "density": {"method": "The volume that VASP's r²SCAN+rVV10 gave after the learned potential's quench.", "known_error": "It was 4% from the measured density (root mean square) in 45 oxide glasses and dense films.", "g_per_cm3": 3.42}, "thermal_conductivity": {"method": "Calculated by the harmonic theory of Allen and Feldman, in r²SCAN+rVV10 without spin, by our plane-wave PAW DFT code. That relaxed the cell's atoms again at its volume, to 0.003 eV/Å, and found its force constants by perturbation theory, at 500 eV and Γ. They were interpolated to 4×4×4 wavevectors, with the long-ranged forces of the Born charges. A mode's diffusivity sums its couplings to the others by the heat flux, and we gave that sum's delta function a Gaussian's standard deviation of 1.3 meV, which is four spacings of the lower half of the modes. The modes have Bose–Einstein statistics, and the structure is frozen at every temperature. Anharmonicity, the long free paths of sound waves, any electrons' heat and a film's interfaces are left out.", "known_error": "It usually reads low, and it failed its check on films. For about 55 bulk oxide glasses at room temperature, it gave a median 0.8 of the measured value, and 0.65 to 1.1 for eight in ten. About a quarter of those were measured as diffusivities, which we multiplied by our own heat capacities. For 19 oxide and nitride films the median was 0.8 too, but that range was 0.5 to 1.6, and it predicted the changes between one laboratory's films no better than assuming none. In–Zn and In–Ga–Zn oxides read 0.45 to 0.75, and no oxide of Hf or Zr could be checked. Other temperatures are nearly unchecked, and the cold values can be much lower still, as Si₃N₄'s was at 100 K.", "at_300_k_w_per_m_k": 0.877, "along_x_y_and_z_at_300_k_w_per_m_k": [0.898, 0.804, 0.929], "by_temperature_w_per_m_k": {"100 K": 0.442, "150 K": 0.613, "200 K": 0.731, "250 K": 0.815, "300 K": 0.877, "400 K": 0.959, "500 K": 1.01, "600 K": 1.04}}, "dielectric_response": {"method": "Perturbation theory in r²SCAN+rVV10 by our DFT code, on a shifted 2×2×2 mesh, with the ions' part from the harmonic modes at Γ. One soft mode can dominate that part in a cell.", "known_error": "These weren't themselves checked against measurements. In 356 oxide cells both constants were a median 2% above those of a method in VASP, whose static constant erred by about 25% against measured oxides. That one was 1.6 to 1.8 times too high for five of nine films with much La or Zr, and only 0.4 to 0.6 of the four highest measured constants, those of Nb₂O₅, SrTa₂O₆, LaLuO₃ and a bismuth borate.", "electronic_dielectric_constant": 2.84, "static_dielectric_constant": 8.54, "mean_born_charges_e": {"Al": 2.8, "O": -1.85, "Si": 3.29, "Y": 3.63}}, "run_times": ["r²SCAN+rVV10 relaxation, perturbation theory with a field and Allen–Feldman sums in our DFT code (103 atoms): 522 s on 16 vCPUs (AMD EPYC)."]}